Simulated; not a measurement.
{"formula": "YBr3", "space_group": "R-3", "property": "orbital make-up of the electronic states", "method": {"name": "r²SCAN+rVV10, with Löwdin's projections of the states", "program": "our DFT code", "known_error": "In our tests on 61 crystals, our DFT code and VASP agreed within 0.05 eV on a centre and 1 point on a share nine times in ten, but another choice of orbitals often changes a share by 10 to 60% of itself, and typically moves a centre by 0.1 eV, or by 0.3 for an early metal's d and 0.7 for a metal's p."}, "notes": ["Our DFT code projects the states on free atoms' orbitals, made orthogonal by Löwdin's method, and our own script averages over energy, so counts and shares are approximate.", "A shell's centre is the mean energy of the middle 80% of its filled states, over all its element's atoms, and its marks are the means around their 10% and 90% points. Its count includes its share of the bonds, so a formally empty shell has one too.", "Energies are from the valence-band top, and states are counted down to −17 eV. A shell may have gaps between its marks, so its centre is a mean and needn't be a level. Weight in a distant band can pull a mark far out, and the centre too.", "The shares of the highest filled and the lowest empty state are means over any states that are degenerate with them. Those within 0.3 eV can differ, since a flatter band nearby can outweigh that state.", "The rest of the states lies in shells that aren't named, such as most elements' outer s, or in no orbital, as between the atoms. Most metals' empty p shells aren't projected on, so their neighbours' counts and shares take in part of that weight.", "The d shell of Y is wide enough to take in part of the neighbours' states, so its weight in the filled states can be too high.", "These states are calculated without spin–orbit coupling, which would split Br 4p.", "The remaining notes are on the crystal's structure and ground state.", "The gap of a halide in r²SCAN+rVV10 is typically 25 to 35% too narrow, by our tests."], "values": {"filled_shells": {"Y 4d": {"electrons_per_atom": 1.7, "centre_eV": null, "lower_mark_eV": null, "upper_mark_eV": -0.9}, "Br 4p": {"electrons_per_atom": 5.4, "centre_eV": -1.28, "lower_mark_eV": -2.4, "upper_mark_eV": -0.3}}, "shares_within_0.3_eV_of_the_valence_band_top_percent": {"Br 4p": 98, "Y 4d": 2, "the rest": 1}, "shares_within_0.3_eV_of_the_conduction_band_bottom_percent": {"Y 4d": 84, "Br 4p": 11, "the rest": 5}, "shares_of_the_highest_filled_state_percent": {"Br 4p": 99, "the rest": 1}, "shares_of_the_lowest_empty_state_percent": {"Y 4d": 82, "Br 4p": 13, "the rest": 5}}, "structure": {"cell": {"a": 7.064, "c": 18.998}, "sites": [["Y", "6c", 0, 0, 0.1663], ["Br", "18f", 0.0009, 0.3501, 0.4163]], "relaxed_in": "r²SCAN+rVV10", "starting_structure": "a calculated one from the Materials Cloud three-dimensional crystals database, as copied in the data set Massive Atomic Diversity"}, "ground_state": {"method": "r²SCAN+rVV10", "program": "our DFT code", "energy_above_hull_meV_per_atom": 0, "magnetic_order": "none"}, "notes_on_the_results": {"notes": ["Part of Y 4d lies far down, among the s bands, which pull its lower mark down to −12.5 eV, and can pull its centre too, which comes out at −2.73 eV, so neither is given as a value."]}, "run_times": {"this_property": ["Our DFT code, r²SCAN+rVV10 single point with density of states (8 atoms, 5×5×5 k-mesh, 10×10×10 k-mesh for the density of states): 16 s on 16 vCPUs (AMD EPYC)."]}}